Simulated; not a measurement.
{"series": "Si–Si + H₂ → Si–H + H–Si, at the vacancy that O200 leaves in a stack of SiO₂ on Si(001) (model 3), and in stacks of the same bonding, by the channel's share of Ge", "what_changes": "the channel's share of Ge", "about": "These values are gathered from the members' own records, and the series may have further members that aren't given here. A pair of members is compared in the methods that have both. The methods disagree on it if two put it in opposite orders, each by more than any stated margin, and it's otherwise too close to tell if one is within that margin. Signs are counted likewise. A percentage is null where the mean size is within the margin. Agreement between methods doesn't show that they're right.", "quantities": [{"quantity": "the barrier from the start, in eV", "methods_and_checks": [{"for": ["25%: a vacancy of O, with Si₀.₇₅Ge₀.₂₅"], "about": "Plane-wave PAW DFT, with waves that fade out about a cutoff of 510 eV and end at 561, the one k-point (¼, ¼, ¼) and 0.01 eV of Gaussian smearing. A learned potential proposed each route, and r²SCAN and HSE06 each relaxed its ends and its elastic band, unless a member's note says otherwise. The other hybrids are single points on HSE06's path, and the other functionals on r²SCAN's. Each member has its own lowest route, so the partner atoms can differ, as well as what the series changes. A route has a start and an end. Each is this route's own local minimum, with the reactants or the products side by side, and their lowest form can lie well under it. A site alone was relaxed once from the clean stack's structure, with no search for lower forms. Against 10 measured activation energies of H₂'s reaction with dangling bonds and of the H's loss, with zero-point terms, HSE06 was 0.35 eV off on average (16% of their size). That missed our marks, but beat predicting no change between like cases. The others' mean misses were: HISS 0.36 eV (17%), r²SCAN 0.39 eV (18%). At the Si and Ge of a channel, its barriers counted from H₂ in the gas were on average 0.33 eV too low (21%), and its energies to free an H atom 0.48 eV too high (18%). Some of the measured barriers count from H₂ dissolved in the oxide, which could move that first error by 0.1 eV (6%) either way. Those are all in Si, SiGe, SiC or SiO₂, and no other material's, passivant's or step's energy was checked. On SiO₂ on strained Si₀.₇₅Ge₀.₂₅(001): The disorder of so small a cell leaves a built-in field of about 0.5 V/nm in the film, in HSE06, which shifts its levels with depth. The alloy's order has two planes of pure Si and two of half Ge in turn, which a trend with depth will follow. The three planes beside interface 2 have no Ge."}, {"for": ["50%: a vacancy of O, with Si₀.₅Ge₀.₅"], "about": "Plane-wave PAW DFT, with waves that fade out about a cutoff of 510 eV and end at 561, the one k-point (¼, ¼, ¼) and 0.01 eV of Gaussian smearing. A learned potential proposed each route, and r²SCAN and HSE06 each relaxed its ends and its elastic band, unless a member's note says otherwise. The other hybrids are single points on HSE06's path, and the other functionals on r²SCAN's. Each member has its own lowest route, so the partner atoms can differ, as well as what the series changes. A route has a start and an end. Each is this route's own local minimum, with the reactants or the products side by side, and their lowest form can lie well under it. A site alone was relaxed once from the clean stack's structure, with no search for lower forms. Against 10 measured activation energies of H₂'s reaction with dangling bonds and of the H's loss, with zero-point terms, HSE06 was 0.35 eV off on average (16% of their size). That missed our marks, but beat predicting no change between like cases. The others' mean misses were: HISS 0.36 eV (17%), r²SCAN 0.39 eV (18%). At the Si and Ge of a channel, its barriers counted from H₂ in the gas were on average 0.33 eV too low (21%), and its energies to free an H atom 0.48 eV too high (18%). Some of the measured barriers count from H₂ dissolved in the oxide, which could move that first error by 0.1 eV (6%) either way. Those are all in Si, SiGe, SiC or SiO₂, and no other material's, passivant's or step's energy was checked. On SiO₂ on strained Si₀.₅Ge₀.₅(001): The disorder of so small a cell leaves a built-in field of about 0.5 V/nm in the film, in HSE06, which shifts its levels with depth."}], "members": [{"member": "25%: a vacancy of O, with Si₀.₇₅Ge₀.₂₅", "note": "In HSE06 and r²SCAN an atom over 5 Å away moves by over 0.4 Å between the ends, so the energies may include a change in the stack itself. In r²SCAN another route's start, with the reactants placed otherwise, lies 0.21 eV under this one's, so the barrier from there is that much higher.", "HSE06": 1.83, "HISS": 1.91, "r²SCAN": 1.8, "r²SCAN+rVV10": 1.81, "RPBE": 1.87}, {"member": "50%: a vacancy of O, with Si₀.₅Ge₀.₅", "note": "In HSE06 and r²SCAN an atom over 5 Å away moves by over 0.4 Å between the ends, so the energies may include a change in the stack itself.", "HSE06": 1.84, "HISS": 1.92, "r²SCAN": 1.8, "r²SCAN+rVV10": 1.81, "RPBE": 1.9}], "agreement": {"margin": 0.05, "all methods": {"on_each_member's_sign": {"agree": 2, "disagree": 0}, "on_each_pair's_order": {"agree": 0, "disagree": 0, "too_close_to_tell": 1}}, "HISS against HSE06": {"on_each_member's_sign": {"agree": 2, "disagree": 0}, "on_each_pair's_order": {"agree": 0, "disagree": 0, "too_close_to_tell": 1}, "mean_difference": 0.08, "mean_absolute_difference_as_percent_of_the_mean_size": 4.4, "mean_absolute_difference_in_changes_between_members_as_percent_of_their_mean_size": null}, "r²SCAN against HSE06": {"on_each_member's_sign": {"agree": 2, "disagree": 0}, "on_each_pair's_order": {"agree": 0, "disagree": 0, "too_close_to_tell": 1}, "mean_difference": -0.035, "mean_absolute_difference_as_percent_of_the_mean_size": 1.9, "mean_absolute_difference_in_changes_between_members_as_percent_of_their_mean_size": null}, "r²SCAN+rVV10 against HSE06": {"on_each_member's_sign": {"agree": 2, "disagree": 0}, "on_each_pair's_order": {"agree": 0, "disagree": 0, "too_close_to_tell": 1}, "mean_difference": -0.025, "mean_absolute_difference_as_percent_of_the_mean_size": 1.4, "mean_absolute_difference_in_changes_between_members_as_percent_of_their_mean_size": null}, "RPBE against HSE06": {"on_each_member's_sign": {"agree": 2, "disagree": 0}, "on_each_pair's_order": {"agree": 0, "disagree": 0, "too_close_to_tell": 1}, "mean_difference": 0.05, "mean_absolute_difference_as_percent_of_the_mean_size": 2.7, "mean_absolute_difference_in_changes_between_members_as_percent_of_their_mean_size": null}}}, {"quantity": "the reverse barrier, in eV", "methods_and_checks": [{"for": ["25%: a vacancy of O, with Si₀.₇₅Ge₀.₂₅"], "about": "Plane-wave PAW DFT, with waves that fade out about a cutoff of 510 eV and end at 561, the one k-point (¼, ¼, ¼) and 0.01 eV of Gaussian smearing. A learned potential proposed each route, and r²SCAN and HSE06 each relaxed its ends and its elastic band, unless a member's note says otherwise. The other hybrids are single points on HSE06's path, and the other functionals on r²SCAN's. Each member has its own lowest route, so the partner atoms can differ, as well as what the series changes. A route has a start and an end. Each is this route's own local minimum, with the reactants or the products side by side, and their lowest form can lie well under it. A site alone was relaxed once from the clean stack's structure, with no search for lower forms. Against 10 measured activation energies of H₂'s reaction with dangling bonds and of the H's loss, with zero-point terms, HSE06 was 0.35 eV off on average (16% of their size). That missed our marks, but beat predicting no change between like cases. The others' mean misses were: HISS 0.36 eV (17%), r²SCAN 0.39 eV (18%). At the Si and Ge of a channel, its barriers counted from H₂ in the gas were on average 0.33 eV too low (21%), and its energies to free an H atom 0.48 eV too high (18%). Some of the measured barriers count from H₂ dissolved in the oxide, which could move that first error by 0.1 eV (6%) either way. Those are all in Si, SiGe, SiC or SiO₂, and no other material's, passivant's or step's energy was checked. On SiO₂ on strained Si₀.₇₅Ge₀.₂₅(001): The disorder of so small a cell leaves a built-in field of about 0.5 V/nm in the film, in HSE06, which shifts its levels with depth. The alloy's order has two planes of pure Si and two of half Ge in turn, which a trend with depth will follow. The three planes beside interface 2 have no Ge."}, {"for": ["50%: a vacancy of O, with Si₀.₅Ge₀.₅"], "about": "Plane-wave PAW DFT, with waves that fade out about a cutoff of 510 eV and end at 561, the one k-point (¼, ¼, ¼) and 0.01 eV of Gaussian smearing. A learned potential proposed each route, and r²SCAN and HSE06 each relaxed its ends and its elastic band, unless a member's note says otherwise. The other hybrids are single points on HSE06's path, and the other functionals on r²SCAN's. Each member has its own lowest route, so the partner atoms can differ, as well as what the series changes. A route has a start and an end. Each is this route's own local minimum, with the reactants or the products side by side, and their lowest form can lie well under it. A site alone was relaxed once from the clean stack's structure, with no search for lower forms. Against 10 measured activation energies of H₂'s reaction with dangling bonds and of the H's loss, with zero-point terms, HSE06 was 0.35 eV off on average (16% of their size). That missed our marks, but beat predicting no change between like cases. The others' mean misses were: HISS 0.36 eV (17%), r²SCAN 0.39 eV (18%). At the Si and Ge of a channel, its barriers counted from H₂ in the gas were on average 0.33 eV too low (21%), and its energies to free an H atom 0.48 eV too high (18%). Some of the measured barriers count from H₂ dissolved in the oxide, which could move that first error by 0.1 eV (6%) either way. Those are all in Si, SiGe, SiC or SiO₂, and no other material's, passivant's or step's energy was checked. On SiO₂ on strained Si₀.₅Ge₀.₅(001): The disorder of so small a cell leaves a built-in field of about 0.5 V/nm in the film, in HSE06, which shifts its levels with depth."}], "members": [{"member": "25%: a vacancy of O, with Si₀.₇₅Ge₀.₂₅", "note": "In HSE06 and r²SCAN an atom over 5 Å away moves by over 0.4 Å between the ends, so the energies may include a change in the stack itself. In r²SCAN another route's start, with the reactants placed otherwise, lies 0.21 eV under this one's, so the barrier from there is that much higher.", "HSE06": 2.48, "HISS": 2.78, "r²SCAN": 2.36, "r²SCAN+rVV10": 2.32, "RPBE": 2.14}, {"member": "50%: a vacancy of O, with Si₀.₅Ge₀.₅", "note": "In HSE06 and r²SCAN an atom over 5 Å away moves by over 0.4 Å between the ends, so the energies may include a change in the stack itself.", "HSE06": 2.46, "HISS": 2.77, "r²SCAN": 2.35, "r²SCAN+rVV10": 2.32, "RPBE": 2.1}], "agreement": {"margin": 0.05, "all methods": {"on_each_member's_sign": {"agree": 2, "disagree": 0}, "on_each_pair's_order": {"agree": 0, "disagree": 0, "too_close_to_tell": 1}}, "HISS against HSE06": {"on_each_member's_sign": {"agree": 2, "disagree": 0}, "on_each_pair's_order": {"agree": 0, "disagree": 0, "too_close_to_tell": 1}, "mean_difference": 0.305, "mean_absolute_difference_as_percent_of_the_mean_size": 12.3, "mean_absolute_difference_in_changes_between_members_as_percent_of_their_mean_size": null}, "r²SCAN against HSE06": {"on_each_member's_sign": {"agree": 2, "disagree": 0}, "on_each_pair's_order": {"agree": 0, "disagree": 0, "too_close_to_tell": 1}, "mean_difference": -0.115, "mean_absolute_difference_as_percent_of_the_mean_size": 4.7, "mean_absolute_difference_in_changes_between_members_as_percent_of_their_mean_size": null}, "r²SCAN+rVV10 against HSE06": {"on_each_member's_sign": {"agree": 2, "disagree": 0}, "on_each_pair's_order": {"agree": 0, "disagree": 0, "too_close_to_tell": 1}, "mean_difference": -0.15, "mean_absolute_difference_as_percent_of_the_mean_size": 6.1, "mean_absolute_difference_in_changes_between_members_as_percent_of_their_mean_size": null}, "RPBE against HSE06": {"on_each_member's_sign": {"agree": 2, "disagree": 0}, "on_each_pair's_order": {"agree": 0, "disagree": 0, "too_close_to_tell": 1}, "mean_difference": -0.35, "mean_absolute_difference_as_percent_of_the_mean_size": 14.2, "mean_absolute_difference_in_changes_between_members_as_percent_of_their_mean_size": null}}}, {"quantity": "the reaction energy, in eV", "methods_and_checks": [{"for": ["25%: a vacancy of O, with Si₀.₇₅Ge₀.₂₅"], "about": "Plane-wave PAW DFT, with waves that fade out about a cutoff of 510 eV and end at 561, the one k-point (¼, ¼, ¼) and 0.01 eV of Gaussian smearing. A learned potential proposed each route, and r²SCAN and HSE06 each relaxed its ends and its elastic band, unless a member's note says otherwise. The other hybrids are single points on HSE06's path, and the other functionals on r²SCAN's. Each member has its own lowest route, so the partner atoms can differ, as well as what the series changes. A route has a start and an end. Each is this route's own local minimum, with the reactants or the products side by side, and their lowest form can lie well under it. A site alone was relaxed once from the clean stack's structure, with no search for lower forms. Against 10 measured activation energies of H₂'s reaction with dangling bonds and of the H's loss, with zero-point terms, HSE06 was 0.35 eV off on average (16% of their size). That missed our marks, but beat predicting no change between like cases. The others' mean misses were: HISS 0.36 eV (17%), r²SCAN 0.39 eV (18%). At the Si and Ge of a channel, its barriers counted from H₂ in the gas were on average 0.33 eV too low (21%), and its energies to free an H atom 0.48 eV too high (18%). Some of the measured barriers count from H₂ dissolved in the oxide, which could move that first error by 0.1 eV (6%) either way. Those are all in Si, SiGe, SiC or SiO₂, and no other material's, passivant's or step's energy was checked. On SiO₂ on strained Si₀.₇₅Ge₀.₂₅(001): The disorder of so small a cell leaves a built-in field of about 0.5 V/nm in the film, in HSE06, which shifts its levels with depth. The alloy's order has two planes of pure Si and two of half Ge in turn, which a trend with depth will follow. The three planes beside interface 2 have no Ge."}, {"for": ["50%: a vacancy of O, with Si₀.₅Ge₀.₅"], "about": "Plane-wave PAW DFT, with waves that fade out about a cutoff of 510 eV and end at 561, the one k-point (¼, ¼, ¼) and 0.01 eV of Gaussian smearing. A learned potential proposed each route, and r²SCAN and HSE06 each relaxed its ends and its elastic band, unless a member's note says otherwise. The other hybrids are single points on HSE06's path, and the other functionals on r²SCAN's. Each member has its own lowest route, so the partner atoms can differ, as well as what the series changes. A route has a start and an end. Each is this route's own local minimum, with the reactants or the products side by side, and their lowest form can lie well under it. A site alone was relaxed once from the clean stack's structure, with no search for lower forms. Against 10 measured activation energies of H₂'s reaction with dangling bonds and of the H's loss, with zero-point terms, HSE06 was 0.35 eV off on average (16% of their size). That missed our marks, but beat predicting no change between like cases. The others' mean misses were: HISS 0.36 eV (17%), r²SCAN 0.39 eV (18%). At the Si and Ge of a channel, its barriers counted from H₂ in the gas were on average 0.33 eV too low (21%), and its energies to free an H atom 0.48 eV too high (18%). Some of the measured barriers count from H₂ dissolved in the oxide, which could move that first error by 0.1 eV (6%) either way. Those are all in Si, SiGe, SiC or SiO₂, and no other material's, passivant's or step's energy was checked. On SiO₂ on strained Si₀.₅Ge₀.₅(001): The disorder of so small a cell leaves a built-in field of about 0.5 V/nm in the film, in HSE06, which shifts its levels with depth."}], "members": [{"member": "25%: a vacancy of O, with Si₀.₇₅Ge₀.₂₅", "note": "In HSE06 and r²SCAN an atom over 5 Å away moves by over 0.4 Å between the ends, so the energies may include a change in the stack itself. In r²SCAN another route's start, with the reactants placed otherwise, lies 0.21 eV under this one's, so the barrier from there is that much higher.", "HSE06": -0.65, "HISS": -0.87, "r²SCAN": -0.57, "r²SCAN+rVV10": -0.51, "RPBE": -0.27}, {"member": "50%: a vacancy of O, with Si₀.₅Ge₀.₅", "note": "In HSE06 and r²SCAN an atom over 5 Å away moves by over 0.4 Å between the ends, so the energies may include a change in the stack itself.", "HSE06": -0.62, "HISS": -0.85, "r²SCAN": -0.55, "r²SCAN+rVV10": -0.5, "RPBE": -0.2}], "agreement": {"margin": 0.05, "all methods": {"on_each_member's_sign": {"agree": 2, "disagree": 0}, "on_each_pair's_order": {"agree": 0, "disagree": 0, "too_close_to_tell": 1}}, "HISS against HSE06": {"on_each_member's_sign": {"agree": 2, "disagree": 0}, "on_each_pair's_order": {"agree": 0, "disagree": 0, "too_close_to_tell": 1}, "mean_difference": -0.225, "mean_absolute_difference_as_percent_of_the_mean_size": 35.4, "mean_absolute_difference_in_changes_between_members_as_percent_of_their_mean_size": null}, "r²SCAN against HSE06": {"on_each_member's_sign": {"agree": 2, "disagree": 0}, "on_each_pair's_order": {"agree": 0, "disagree": 0, "too_close_to_tell": 1}, "mean_difference": 0.075, "mean_absolute_difference_as_percent_of_the_mean_size": 11.8, "mean_absolute_difference_in_changes_between_members_as_percent_of_their_mean_size": null}, "r²SCAN+rVV10 against HSE06": {"on_each_member's_sign": {"agree": 2, "disagree": 0}, "on_each_pair's_order": {"agree": 0, "disagree": 0, "too_close_to_tell": 1}, "mean_difference": 0.13, "mean_absolute_difference_as_percent_of_the_mean_size": 20.5, "mean_absolute_difference_in_changes_between_members_as_percent_of_their_mean_size": null}, "RPBE against HSE06": {"on_each_member's_sign": {"agree": 2, "disagree": 0}, "on_each_pair's_order": {"agree": 0, "disagree": 0, "too_close_to_tell": 1}, "mean_difference": 0.4, "mean_absolute_difference_as_percent_of_the_mean_size": 63.0, "mean_absolute_difference_in_changes_between_members_as_percent_of_their_mean_size": null}}}, {"quantity": "the top's height over the separated reactants, with the site neutral, any molecule in the gas and any carrier at the band edge of the material that each member names, in eV", "methods_and_checks": [{"for": ["25%: a vacancy of O, with Si₀.₇₅Ge₀.₂₅"], "about": "Plane-wave PAW DFT, with waves that fade out about a cutoff of 510 eV and end at 561, the one k-point (¼, ¼, ¼) and 0.01 eV of Gaussian smearing. A learned potential proposed each route, and r²SCAN and HSE06 each relaxed its ends and its elastic band, unless a member's note says otherwise. The other hybrids are single points on HSE06's path, and the other functionals on r²SCAN's. Each member has its own lowest route, so the partner atoms can differ, as well as what the series changes. A route has a start and an end. Each is this route's own local minimum, with the reactants or the products side by side, and their lowest form can lie well under it. A site alone was relaxed once from the clean stack's structure, with no search for lower forms. Against 10 measured activation energies of H₂'s reaction with dangling bonds and of the H's loss, with zero-point terms, HSE06 was 0.35 eV off on average (16% of their size). That missed our marks, but beat predicting no change between like cases. The others' mean misses were: HISS 0.36 eV (17%), r²SCAN 0.39 eV (18%). At the Si and Ge of a channel, its barriers counted from H₂ in the gas were on average 0.33 eV too low (21%), and its energies to free an H atom 0.48 eV too high (18%). Some of the measured barriers count from H₂ dissolved in the oxide, which could move that first error by 0.1 eV (6%) either way. Those are all in Si, SiGe, SiC or SiO₂, and no other material's, passivant's or step's energy was checked. On SiO₂ on strained Si₀.₇₅Ge₀.₂₅(001): The disorder of so small a cell leaves a built-in field of about 0.5 V/nm in the film, in HSE06, which shifts its levels with depth. The alloy's order has two planes of pure Si and two of half Ge in turn, which a trend with depth will follow. The three planes beside interface 2 have no Ge."}, {"for": ["50%: a vacancy of O, with Si₀.₅Ge₀.₅"], "about": "Plane-wave PAW DFT, with waves that fade out about a cutoff of 510 eV and end at 561, the one k-point (¼, ¼, ¼) and 0.01 eV of Gaussian smearing. A learned potential proposed each route, and r²SCAN and HSE06 each relaxed its ends and its elastic band, unless a member's note says otherwise. The other hybrids are single points on HSE06's path, and the other functionals on r²SCAN's. Each member has its own lowest route, so the partner atoms can differ, as well as what the series changes. A route has a start and an end. Each is this route's own local minimum, with the reactants or the products side by side, and their lowest form can lie well under it. A site alone was relaxed once from the clean stack's structure, with no search for lower forms. Against 10 measured activation energies of H₂'s reaction with dangling bonds and of the H's loss, with zero-point terms, HSE06 was 0.35 eV off on average (16% of their size). That missed our marks, but beat predicting no change between like cases. The others' mean misses were: HISS 0.36 eV (17%), r²SCAN 0.39 eV (18%). At the Si and Ge of a channel, its barriers counted from H₂ in the gas were on average 0.33 eV too low (21%), and its energies to free an H atom 0.48 eV too high (18%). Some of the measured barriers count from H₂ dissolved in the oxide, which could move that first error by 0.1 eV (6%) either way. Those are all in Si, SiGe, SiC or SiO₂, and no other material's, passivant's or step's energy was checked. On SiO₂ on strained Si₀.₅Ge₀.₅(001): The disorder of so small a cell leaves a built-in field of about 0.5 V/nm in the film, in HSE06, which shifts its levels with depth."}], "members": [{"member": "25%: a vacancy of O, with Si₀.₇₅Ge₀.₂₅", "note": "In HSE06 and r²SCAN an atom over 5 Å away moves by over 0.4 Å between the ends, so the energies may include a change in the stack itself. In r²SCAN another route's start, with the reactants placed otherwise, lies 0.21 eV under this one's, so the barrier from there is that much higher.", "HSE06": 2.12, "HISS": 2.15, "r²SCAN": 2.01, "r²SCAN+rVV10": 1.92, "RPBE": 2.45}, {"member": "50%: a vacancy of O, with Si₀.₅Ge₀.₅", "note": "In HSE06 and r²SCAN an atom over 5 Å away moves by over 0.4 Å between the ends, so the energies may include a change in the stack itself.", "HSE06": 2.13, "HISS": 2.15, "r²SCAN": 2.01, "r²SCAN+rVV10": 1.93, "RPBE": 2.49}], "agreement": {"margin": 0.05, "all methods": {"on_each_member's_sign": {"agree": 2, "disagree": 0}, "on_each_pair's_order": {"agree": 0, "disagree": 0, "too_close_to_tell": 1}}, "HISS against HSE06": {"on_each_member's_sign": {"agree": 2, "disagree": 0}, "on_each_pair's_order": {"agree": 0, "disagree": 0, "too_close_to_tell": 1}, "mean_difference": 0.025, "mean_absolute_difference_as_percent_of_the_mean_size": 1.2, "mean_absolute_difference_in_changes_between_members_as_percent_of_their_mean_size": null}, "r²SCAN against HSE06": {"on_each_member's_sign": {"agree": 2, "disagree": 0}, "on_each_pair's_order": {"agree": 0, "disagree": 0, "too_close_to_tell": 1}, "mean_difference": -0.115, "mean_absolute_difference_as_percent_of_the_mean_size": 5.4, "mean_absolute_difference_in_changes_between_members_as_percent_of_their_mean_size": null}, "r²SCAN+rVV10 against HSE06": {"on_each_member's_sign": {"agree": 2, "disagree": 0}, "on_each_pair's_order": {"agree": 0, "disagree": 0, "too_close_to_tell": 1}, "mean_difference": -0.2, "mean_absolute_difference_as_percent_of_the_mean_size": 9.4, "mean_absolute_difference_in_changes_between_members_as_percent_of_their_mean_size": null}, "RPBE against HSE06": {"on_each_member's_sign": {"agree": 2, "disagree": 0}, "on_each_pair's_order": {"agree": 0, "disagree": 0, "too_close_to_tell": 1}, "mean_difference": 0.345, "mean_absolute_difference_as_percent_of_the_mean_size": 16.2, "mean_absolute_difference_in_changes_between_members_as_percent_of_their_mean_size": null}}}]}